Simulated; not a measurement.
{"formula": "BaIn2(P2O7)2", "space_group": "C2/c", "property": "Seebeck coefficient against doping and temperature", "of": {"carriers": "holes"}, "method": {"name": "Boltzmann equation at a constant relaxation time, on HSE06's bands with spin–orbit coupling, as our own script fitted them to its levels and r²SCAN's", "program": "The DFT code and BoltzTraP2 26.3.1", "known_error": "In our only tests with gaps over 1 eV in r²SCAN, on three oxides and TiCoSb, whose gaps reach 2.2 eV, it fell short of all 14 measured coefficients, typically by a third. Our checks add no k-points between the lines that a note describes, so a value can occasionally be off by several times what they show, above all where many bands cross near an edge, as in a supercell."}, "notes": ["Each mass is that of one parabolic band with as many holes and the same conductivity or Seebeck coefficient.", "The values without an axis are for grains of all orientations side by side. In so low a symmetry the axes are the conductivity's principal ones, which are found anew at each doping and temperature.", "While one sign of carrier conducts, the coefficient depends on how the relaxation time changes with energy, and not on its length. The second set of values has scattering in proportion to the density of states, which in doped crystals missed measurements by more, nearly always falling short, and sometimes had the wrong sign.", "The highest power factor is sought among the dopings of 10¹⁷ to 10²¹ per cm³ that give the coefficient the carriers' own sign, and leave the Fermi level within 0.5 eV of the gap.", "Doping only moves the Fermi level in the static crystal's bands, which is crude at 10²¹ per cm³. Phonon drag and polarons are left out, and whether the crystal can be so doped or so heated isn't calculated.", "The remaining notes are on the crystal's structure and ground state.", "The gap in r²SCAN is typically 20 to 30% too narrow, by our tests."], "caution": "Some of these results are doubtful; see the notes after them.", "values": {"net_doping_per_cm3": [1e+18, 1e+19, 1e+20, 1e+21], "seebeck_coefficient_microvolt_per_K": {"300 K": [710, 511, 314, 123], "600 K": [762, 564, 366, 165], "900 K": [793, 594, 396, 196]}, "seebeck_coefficient_with_scattering_by_density_of_states_microvolt_per_K": {"300 K": [660, 462, 265, 82], "600 K": [734, 536, 338, 143], "900 K": [774, 575, 377, 179]}, "seebeck_coefficient_by_axis_microvolt_per_K": {"best conducting": {"300 K": [703, 505, 308, 119], "600 K": [759, 561, 362, 165], "900 K": [796, 598, 399, 203]}, "second": {"300 K": [705, 507, 310, 118], "600 K": [750, 552, 353, 150], "900 K": [773, 574, 375, 172]}, "third": {"300 K": [750, 552, 353, 149], "600 K": [799, 600, 401, 200], "900 K": [821, 623, 424, 221]}}, "conductivity_over_relaxation_time_1e18_per_ohm_m_s": {"300 K": [0.0048, 0.048, 0.47, 3.9], "600 K": [0.0029, 0.029, 0.29, 2.5], "900 K": [0.002, 0.02, 0.2, 1.8]}, "conductivity_over_relaxation_time_by_axis_1e18_per_ohm_m_s": {"best conducting": {"300 K": [0.0069, 0.069, 0.67, 5.5], "600 K": [0.004, 0.04, 0.39, 3.4], "900 K": [0.0027, 0.027, 0.27, 2.4]}, "second": {"300 K": [0.0057, 0.057, 0.56, 4.6], "600 K": [0.0033, 0.033, 0.32, 2.7], "900 K": [0.0021, 0.021, 0.2, 1.8]}, "third": {"300 K": [0.0018, 0.018, 0.18, 1.7], "600 K": [0.0014, 0.014, 0.14, 1.3], "900 K": [0.0012, 0.012, 0.11, 1.1]}}, "fermi_level_below_the_valence_band_top_eV": {"300 K": [-0.16, -0.1, -0.04, 0.04], "600 K": [-0.37, -0.25, -0.13, 0.0], "900 K": [-0.61, -0.43, -0.25, -0.06]}, "conductivity_mass_in_electron_masses": {"300 K": [5.9, 5.9, 6.0, 7.1], "600 K": [9.7, 9.7, 9.8, 11], "900 K": [14, 14, 14, 16]}, "seebeck_mass_in_electron_masses": {"300 K": [5.3, 5.3, 5.3, 4.7], "600 K": [4.0, 4.0, 4.0, 3.5], "900 K": [3.4, 3.4, 3.4, 3.1]}, "highest_power_factor_over_relaxation_time_1e10_W_per_m_K2_s": {"300 K": 7.0, "600 K": 7.1, "900 K": 6.8}, "doping_at_that_power_factor_per_cm3": {"300 K": 5e+20, "600 K": 7e+20, "900 K": 1e+21}, "seebeck_coefficient_at_that_power_factor_microvolt_per_K": {"300 K": 183, "600 K": 196, "900 K": 200}, "gap_of_these_bands_eV": 6.19}, "structure": {"cell": {"a": 10.946, "b": 10.685, "c": 9.914, "beta": 103.54}, "sites": [["Ba", "4c", 0.25, 0.25, 0], ["In", "4a", 0, 0, 0], ["In", "4e", 0, 0.4462, 0.25], ["P", "8f", 0.0559, 0.309, 0.5605], ["P", "8f", 0.2245, 0.0449, 0.3002], ["O", "8f", 0.0158, 0.1785, 0.5941], ["O", "8f", 0.0373, 0.402, 0.9017], ["O", "8f", 0.0683, 0.3198, 0.4129], ["O", "8f", 0.1347, 0.0863, 0.1666], ["O", "8f", 0.1637, 0.0143, 0.418], ["O", "8f", 0.187, 0.4386, 0.2143], ["O", "8f", 0.1905, 0.3301, 0.6639]], "relaxed_in": "r²SCAN", "starting_structure": "a calculated one from the Materials Project"}, "ground_state": {"method": "r²SCAN", "program": "dft", "energy_above_hull_meV_per_atom": 0, "magnetic_order": "none"}, "notes_on_the_results": {"notes": ["The holes are so heavy that they may hop rather than move in bands, which the calculation assumes.", "The bands are r²SCAN's, corrected by a fit to HSE06's own levels at 34 k-points. Near the edges the fit misses a point that is left out of it by about 2 meV, on average.", "The bands have a gap of 6.19 eV.", "Within 0.3 eV of their top, the valence bands have maxima at the zone-boundary point k = (0, 1, 0) (one valley), at the zone-boundary point k = (1, 0, −0.5) (one valley, 0.03 eV lower), at the zone-boundary point k = (0.5, 0.5, 0) (2 valleys, 0.24 eV lower) and at the zone-boundary point k = (0, 0, 0.5) (one valley, 0.27 eV lower). Here k is in the reciprocal axes of the conventional cell. Valleys with a barrier of under 15 meV between them count as one. Where two bands cross, the interpolation can make the crossing look like a valley.", "The sums count the calculated bands' states within 1.2 eV of the band edges, with BoltzTraP2's limit on the Fermi function's argument (fd._FD_XMAX) set to 60. For the second set, our script finds the mean squared velocity at each energy in bins of 0.005 meV, on up to eight randomly shifted k-meshes.", "BoltzTraP2 interpolated the bands from 313 k-points that symmetry leaves distinct, and misses further points near the edges by about 1 meV. The crystal's lattice planes lie up to 9.6 Å apart, so each k-point near a band edge was put on a line of 12 across the zone, at right angles to those planes. As a check, the sums were repeated with lines of half as many, and with a Fourier series that is smoother from one line to the next, each time with other random shifts. That changes the given tables of Seebeck coefficients and conductivities by 3% or less, with a coefficient's size taken as at least 86 μV/K and at most 500."]}, "run_times": {"this_property": ["r²SCAN+SOC single point with band energies, 5 runs (42 atoms, 18 k-points): from 29 s (bands at 4 k-points) to 90 s (bands at 40 k-points) on 16 vCPUs (AMD EPYC), summing to 5.6 min.", "Gaussian-process model of a hybrid's correction to the bands, 3 runs: 1 s each on 4 vCPUs (AMD EPYC), summing to 3 s.", "HSE06+SOC single point with band energies, 5 runs (42 atoms, 9 k-points, bands at 6 k-points, light settings): 1.9 to 2.5 min each on 32 vCPUs (AMD EPYC), summing to 11 min.", "r²SCAN+SOC single point with band energies, 4 runs (42 atoms, 18 k-points): from 4.0 min to 9.9 min (both of those: bands at 54 k-points) on 16 vCPUs (Intel Xeon), summing to 28 min.", "BoltzTraP2, band interpolation and Boltzmann transport, 3 runs (42 atoms, 24 bands): from 23 s (313 irreducible k-points) to 30 s (217 irreducible k-points) on 4 vCPUs (AMD EPYC), summing to 82 s.", "BoltzTraP2, band interpolation and search for valleys (42 atoms, 24 bands, 104 irreducible k-points): 2 s on 4 vCPUs (AMD EPYC).", "Together these used 15 vCPU-hours."]}}